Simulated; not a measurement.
{"formula": "Y6SbS5", "space_group": "C2/m", "property": "Bader charges", "method": {"name": "r²SCAN, with Bader's analysis of the density", "program": "our DFT code", "known_error": "In our tests on over 100 crystals, our DFT code's and VASP's mean charges of an element differed by 0.01 e in the median, and by about 0.3 e at most, in perchlorates, where our DFT code's match a calculation with all the electrons."}, "notes": ["Sites are numbered by element in the order of the structure's list, and are given only where an element's atoms differ by 0.05 e or more.", "A Bader charge is not an oxidation state: in a salt it's usually smaller, and in an alloy it also counts how the atoms share the space.", "Our own script averages the atoms' charges, and gives any maximum of the density on a bond between two like atoms of a non-metal or metalloid to those atoms.", "Electrons between the atoms, as in an electride, count as an atom's unless the density has a maximum there.", "The values leave out spin–orbit coupling."], "values": {"mean_charges_e": {"Y": 1.73, "Sb": -1.83, "S": -1.71}, "charges_of_unlike_sites_e": {"S1": -1.76, "S2": -1.64, "S3": -1.75}, "mean_basin_volumes_Å3": {"Y": 15.7, "Sb": 37.7, "S": 27.8}}, "structure": {"cell": {"a": 6.913, "b": 11.978, "c": 6.942, "beta": 109.51}, "sites": [["Y", "4i", 0.2605, 0, 0.737], ["Y", "8j", 0.2371, 0.3262, 0.7341], ["Sb", "2a", 0, 0, 0], ["S", "2d", 0, 0.5, 0.5], ["S", "4g", 0, 0.3325, 0], ["S", "4h", 0, 0.1609, 0.5]], "relaxed_in": "r²SCAN", "starting_structure": "a calculated one from the Alexandria database"}, "ground_state": {"method": "r²SCAN", "program": "our DFT code", "energy_above_hull_meV_per_atom": 37, "magnetic_order": "none"}, "run_times": {"this_property": ["Our DFT code, r²SCAN single point with Bader charges (12 atoms, 7×7×7 k-mesh): 12 s on 16 vCPUs (AMD EPYC)."]}}